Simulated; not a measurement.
{"fragment": "SiBrCl2", "formula": "SiBrCl2", "face": "NbSi₂(10-12)", "about": "Part of a network of reactions for the thermal atomic layer deposition of NbSi2 on itself. The slab was cut from the crystal at rev-vdW-DF2's lattice (a = 4.810, c = 6.607 Å), and is 7.6 Å thick, with its lowest 52% of atoms held and Si outermost. In rev-vdW-DF2 it had the lowest surface energy, by only 1 to 3%, of 24 endings of 6 low-index faces that aren't polar, each in its smallest cell, at chemical potentials midway between those of the film's equilibria with its two neighbouring solids. In rev-vdW-DF2's tests of this slab with Cl, CO and an adatom, a finer k-mesh than the energies' moved an energy of adsorption by up to 0.006 eV (0.5%), a wider cell (where the site was the same) by 0.01 eV (1.0%), and more held layers by 0.03 eV (2.5%), where the percentages are of those energies' mean size.", "method": "Plane-wave PAW DFT. rev-vdW-DF2 made the structures and vibrations, from starts that learned potentials proposed, and r²SCAN+rVV10, optB88-vdW and RPBE are single points on those structures. optB88-vdW is close kin to rev-vdW-DF2, so their agreement shows little, and RPBE has no dispersion, so it binds large fragments too weakly. A star marks what is adsorbed. Each fragment is alone in its cell on a clean face, where a film that grows is crowded and rough. Energies are electronic, with no zero-point energy unless they say so. The slab is Nb27Si60, with its lowest 45 atoms held, in a cell of 1.53 nm² by 25 Å, with a dipole correction. Its k-mesh is 2×2 shifted for structures and 3×3 shifted for energies, which are extrapolated from a Gaussian smearing of 0.2 eV. Each energy had a search for lower electronic states. rev-vdW-DF2's also tested for a magnet, and the other methods have spin only where it found one. Free molecules and solids were relaxed in rev-vdW-DF2 too, in cells and meshes of their own, and each method has one cutoff for them and the slab. Atoms count as bonded within 1.22 times the sum of their covalent radii plus 0.1 Å, and hollows of different stacking aren't told apart. Wavenumbers are with the slab held still, so by the reduced mass the stretch of a bond to one of its atoms is too low, by up to about half where that atom is much the lighter.", "search": "The learned potential PET-MAD relaxed 112 starts, which were made by docking it at random sites. It then tried 64 changes to the lowest. Another learned potential relaxed 144 more starts. DFT relaxed 5 of the proposed structures.", "known_errors": ["Against 9 binding energies of H, O and small molecules on Ru, Rh and Ir, derived from measurements, the mean absolute error was 0.33 eV (29% of the mean size) in rev-vdW-DF2, 0.49 (43%) in r²SCAN+rVV10, 0.33 (29%) in optB88-vdW and 0.29 (25%) in RPBE. In rev-vdW-DF2, all of them were too strong. RPBE's error is mostly that of NH₃ and two alkanes, which it binds too weakly or not at all. In rev-vdW-DF2, 7 differences between them of over 0.2 eV (0.61 on average) were 25% off, and 100% had the right sign. So rev-vdW-DF2 missed our pass mark (0.2 eV and 25%, with differences under 50% off and 85% right in sign). Trends between faces are barely tested. No measured case had a halogen, a precursor or a large ligand, or was on Mo or a compound.", "A random 75 early fragments were searched again, about three times as hard and from another seed. In rev-vdW-DF2 that found a state over 0.1 eV lower (3% of a mean formation energy) in 6 of them, by at most 0.8 eV. The larger ones among them had had about 50 to 65 starts on PET-MAD, where later ones have 112."], "first_starts_that_became_something_else_on_PET-MAD": {"SiCl2* + Br*": 14, "SiBrCl* + Cl*": 12, "SiCl* + Br* + Cl*": 8, "SiBr* + 2 Cl*": 2}, "formation_energy_eV": {"reaction": "2 HCl(g) + SiH4(g) + HBr(g) → SiBrCl2* + 3.5 H2(g)", "rev-vdW-DF2": -3.42, "r²SCAN+rVV10": -3.41, "optB88-vdW": -3.47, "RPBE": -2.18, "range": "1.29 eV, 41% of their mean size (0.06 eV without RPBE)", "signs": "agree"}, "in_rev-vdW-DF2": {"bonded": "Si to 1 Nb; Br to 1 Nb", "bonds_to_the_slab_Å": {"Si2–Nb(s)": [2.59], "Br4–Nb(s)": [2.97]}, "own_bonds_Å": {"Cl1–Si2": 2.11, "Si2–Cl3": 2.1, "Si2–Br4": 2.44}, "bader_charge_e": -0.52, "bader_charges_e": {"Cl1": -0.73, "Si2": 1.49, "Cl3": -0.73, "Br4": -0.56}, "work_function_eV": {"clean": 4.98, "with_it": 5.24}, "d_band_centre_of_the_bonded_atoms_when_clean_eV": 0.62, "largest_move_of_a_slab_atom_Å": 0.15, "wavenumbers_cm-1": "35 42 43 84 87 112 137 137 220 274 469 474", "poses_and_their_eV_above_it_on_the_structures_mesh": [["Si to 1 Nb; Br to 1 Nb", 0.0], ["Cl to 1 Nb; Si to 1 Nb", 0.09], ["Cl to 1 Nb; Si to 1 Nb and 1 Si", 0.18]], "structure_Å": "Cl1 0.00 0.00 3.08; Si2 1.01 1.32 1.78; Cl3 2.51 2.05 3.07; Br4 -0.51 3.22 1.78; Nb(s) 1.45 0.86 -0.73; Nb(s) 0.04 3.77 -1.09"}, "run_times": ["a search for a fragment's poses with the learned potential PET-MAD (91 atoms): 466 s on 16 vCPUs (AMD EPYC).", "relaxations with a learned potential, and not DFT (91 atoms): 15 s on one shared H100.", "rev-vdW-DF2 relaxation of a slab, 6 runs (87 to 91 atoms): 33 to 179 s each on 16 vCPUs (AMD EPYC, Intel Xeon).", "rev-vdW-DF2 single point on a slab, with a search for lower electronic states, 4 runs (87 to 91 atoms): 16 to 309 s each on 16 vCPUs (AMD EPYC).", "r²SCAN+rVV10 single point on a slab, with a search for lower electronic states, 2 runs (87 to 91 atoms): 89 to 123 s each on 16 vCPUs (AMD EPYC).", "optB88-vdW single point on a slab, with a search for lower electronic states, 2 runs (87 to 91 atoms): 48 to 68 s each on 16 vCPUs (AMD EPYC).", "RPBE single point on a slab, with a search for lower electronic states, 2 runs (87 to 91 atoms): 24 to 48 s each on 16 vCPUs (AMD EPYC).", "rev-vdW-DF2 force constants of an adsorbate by finite differences in the DFT code (91 atoms): 352 s on 16 vCPUs (AMD EPYC)."]}